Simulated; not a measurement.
{"property": "XPS core-level shifts at a defect", "host": "diamond", "formula": "C", "space_group": "Fd-3m", "defect": "Be on a site of C", "symbol": "Be_C(-2)", "charge": -2, "series": ["Core-level shifts of the host's atoms around a guest on a site of C in diamond"], "method": "Every value is calculated by DFT, and not measured, in the plane-wave PAW program VASP 6.6.1. The cell has 216 sites, on a lattice from r²SCAN in our DFT code, with one mean-value k-point, a cutoff of 410 eV and the PAW files Be_GW and C. The start is the lowest state of this charge in an earlier search of many sites, shapes and spins, in r²SCAN and HSE06. Its relaxation is in the meta-GGA r²SCAN, as a closed shell. That state's bonds, charges and core levels are used to choose at most three atoms, within 5.5 Å of the defect. On that structure, r²SCAN, the screened hybrid HSE06 and the GGA PBEsol give each one's binding energy as the difference of two total energies (ΔSCF), without and with a whole core hole. Its electron leaves the cell, the valence electrons relax, and the atoms and the other core electrons are held. The hole has no spin, and there is no spin–orbit coupling. Such an energy holds a constant of the PAW file, so only its shift is given, from a reference in the same supercell. Our own code aligns each cell with the perfect one by its far atoms' core levels, and takes out the potential of a charged defect's images, as Kumagai and Oba's point charges (Phys. Rev. B 89, 195205) in the crystal's calculated static permittivity. The warm-ups start from neutral atoms' density, which in a charged cell draws a harmless warning from VASP's mixer (BRMIX).", "definitions": "A positive shift is to a higher binding energy. It's that between two peaks of one sample, with one Fermi level, in the limit of few defects. A defect that moves the Fermi level also moves all the peaks together, which isn't counted. A charged defect's own potential is counted, with no screening by free carriers or by a nearby defect of the other sign. The initial-state part is from the Kohn–Sham core level in the ground state, and the screening part is the rest, which is negative where the electrons screen the hole better than at the reference. The final state is the one that an SCF with a closed shell reached, and there are no satellites, widths or intensities. Few atoms lie beside a dilute defect, so a shift doesn't show that its peak could be seen. A small v is a vacancy.", "lab_check": "This method missed its lab check, whose mark was a mean miss of 25%. On 36 shifts of a host's atom with one or two known bonds changed, r²SCAN's mean miss was 0.63 eV, or 56% of the measured shifts' mean size (59% in HSE06 and 52% in PBEsol). Of the 34 that were measured at 0.3 eV or more, it gave 33 the right sign and 1 almost no shift, but it gave the smaller shift of Si–H in silicon the wrong sign. All are lines of O, C, Si, Ge or As, so no metal's line was checked, and none was measured at a lone defect in a bulk crystal. They are of the same bond at a surface, at an interface or in a film, where its strain, screening and charge differ. Our shift was too large in 13 of the 14 where our defect was charged (mostly O–H), and too small in 15 of the 22 where it was neutral. On 6 shifts between two forms of a guest, mostly in heavily doped or implanted samples, r²SCAN's mean miss was 2.55 eV (89%), with every sign right. Most of that miss is from two shifts in SiO₂ between forms of opposite charge, which it made about 2.5 times too large.", "known_error": "In our tests in r²SCAN, a cell about twice as large moved 35 shifts at 16 charged defects by a mean 0.02 eV (1.5% of their mean size) and at most 0.08, and 12 shifts at 6 neutral ones by a mean 0.04 eV (6%) and at most 0.15, at a deep defect in silicon. A cutoff of 600 eV with harder PAW files for the light elements moved 20 shifts by a mean 0.01 eV (0.7%). Like atoms' core levels in the perfect cells differ by up to 0.04 eV, and mostly by under 0.01, so a shift of under 0.1 eV means little. Searching 61 defects again, with three times the random moves, found a lower state at 7 of their 183 stable charges (4%).", "notes": ["Be's own line isn't given, as this defect is the reference for Be's other forms in this crystal.", "With one k-point, atoms that should be alike beside a deep defect in silicon can differ in their places and shifts, and the most shifted of them is the one given. This host has shown the same error."], "lines": [{"line": "C 1s", "atom": "C4", "which": "the C whose bonds the defect changes most, or one of several such, which is on or near a site of its own, 1.6 Å from the nearest part of the defect", "neighbours_in_r²SCAN": "3 C at 1.51 Å and 1 Be at 1.64 Å", "against": "the line of C in the perfect crystal", "shift_eV": {"r²SCAN": -4.22, "HSE06": -4.31, "PBEsol": -4.12}, "agreement_between_methods": "The three methods agree on the sign. They span 0.19 eV, or 5% of their mean size.", "parts_in_r²SCAN_eV": {"initial_state": -4.35, "screening": 0.13}, "alignment_and_images_included_in_r²SCAN_eV": -1.27, "reference_sites_in_r²SCAN": [{"neighbours": "4 C at 1.54 Å"}]}], "structure_in_r²SCAN": {"shape": "One Be lies on a 4-fold site of C, with 4 C at 1.64 to 1.65 Å.", "largest_force_eV_per_Å": 0.02, "triplet_above_the_closed_shell_at_this_structure_and_k_point_eV": 4.02, "nearest_and_most_shifted_atoms": {"columns": "atom, x, y and z (Å from the defect's middle), and initial-state shift (eV; C 1s) from its own site in the perfect crystal, or for one of the defect's own atoms from its reference", "rows": ["Be1 0.000 0.000 0.000 –", "C2 -0.948 0.948 -0.951 -4.35", "C3 -0.948 -0.951 0.948 -4.35", "C4 0.951 0.948 0.948 -4.35", "C5 0.950 -0.950 -0.950 -4.33", "C6 -1.786 1.787 -0.021 -1.85", "C7 0.021 1.787 1.787 -1.85", "C8 -1.786 -0.021 1.787 -1.85", "C9 -1.787 0.019 -1.789 -1.85", "C10 -1.787 -1.789 0.020 -1.85", "C11 -0.019 1.787 -1.789 -1.85", "C12 1.789 1.787 0.019 -1.85", "C13 1.789 0.019 1.787 -1.85", "C14 -0.019 -1.789 1.788 -1.85", "C15 0.021 -1.788 -1.788 -1.85", "C16 1.789 -1.788 -0.020 -1.85"]}, "primitive_cell_Å": ["0.0000 1.7799 -1.7799", "-1.7799 -1.7799 0.0000", "0.0000 1.7799 1.7799"], "supercell_matrix": [[-3, 0, 3], [-3, 0, -3], [-3, -6, -3]], "nearest_image_Å": 10.7}, "run_times": ["r²SCAN relaxation in VASP, with core levels and a triplet's single point (216 atoms): 461 s on 16 vCPUs (AMD EPYC).", "r²SCAN relaxation of the perfect cell in VASP, with core levels and Bader charges (216 atoms): 156 s on 16 vCPUs (AMD EPYC).", "r²SCAN single point in VASP, and its Bader charges in critic2 (216 atoms): 141 s on 16 vCPUs (AMD EPYC).", "r²SCAN single points without a core hole and with each, in VASP, from a semilocal warm-up, 2 runs (216 atoms): 201 to 300 s each on 16 vCPUs (AMD EPYC).", "HSE06 single point without a core hole, in VASP, from a semilocal warm-up, 2 runs (216 atoms): 376 to 385 s each on 16 vCPUs (AMD EPYC, Intel Xeon).", "HSE06 single point with a core hole, in VASP, from a semilocal warm-up, 2 runs (216 atoms): 319 to 330 s each on 16 vCPUs (AMD EPYC).", "PBEsol single points without a core hole and with each, in VASP, from a semilocal warm-up, 2 runs (216 atoms): 105 to 156 s each on 16 vCPUs (AMD EPYC).", "PBEsol single point without a core hole, in VASP, from a semilocal warm-up (216 atoms): 80 s on 16 vCPUs (AMD EPYC)."]}